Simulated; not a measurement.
{"formula": "Gd4BC2Br3", "space_group": "P2_1/m", "property": "electric field gradients and quadrupole couplings", "method": {"name": "r²SCAN", "program": "dft", "known_error": "In our tests on 74 crystals, none a known magnet or with a U, 83 quadrupole couplings lay typically 10% from the measured ones, but small ones can be far off, and in four salts with nearly degenerate d orbitals Fe's Mössbauer splittings were mostly 1.6 to 3 times too large."}, "notes": ["The gradients are for atoms at rest. Vzz is the tensor's principal value of largest size. A coupling is the size of eQVzz/h, for the isotope's tabulated quadrupole moment Q (Stone, IAEA, INDC(NDS)-0833, 2021). A site's number counts its element's sites in the structure's order.", "Spin–orbit coupling is left out, which can move the gradients at and beside Gd. In our tests it moved some heavy elements' by next to nothing, and Bi's in Bi₂Se₃ by over half.", "The gradient at Gd1, Gd2, Gd3 and Gd4 is less sure than the known error says: in our tests on three metals, Gd's was 0.4 to 1.6 times the measured one.", "The gradients are those of the magnetic state, whose order, uneven filling of the orbitals or slight distortion can give a site a gradient or an asymmetry that the structure's symmetry forbids. Where it makes a site's atoms differ, the largest is given. An NQR line leaves out the hyperfine field of that order, which would split it.", "The remaining notes are on the crystal's structure and ground state.", "r²SCAN can choose the wrong magnetic order in a metal."], "caution": "Some of these results are doubtful; see the notes after them.", "structure": {"cell": {"a": 9.671, "b": 3.69, "c": 12.524, "beta": 106.62}, "sites": [["Gd", "2e", 0.0424, 0.25, 0.1937], ["Gd", "2e", 0.2156, 0.25, 0.733], ["Gd", "2e", 0.7438, 0.25, 0.9802], ["Gd", "2e", 0.8751, 0.25, 0.5404], ["B", "2e", 0.036, 0.25, 0.9796], ["C", "2e", 0.128, 0.25, 0.8947], ["C", "2e", 0.9502, 0.25, 0.3653], ["Br", "2e", 0.3613, 0.25, 0.5561], ["Br", "2e", 0.5342, 0.25, 0.1324], ["Br", "2e", 0.7152, 0.25, 0.7285]], "relaxed_in": "r²SCAN", "starting_structure": "a measured one from the Crystallography Open Database"}, "values": {"sites": {"Gd1": {"Vzz_1e21_V_per_m2": -13.8, "asymmetry": 0.45, "isotope": "155Gd", "quadrupole_coupling_size_MHz": 423, "highest_NQR_line_MHz": 218}, "Gd2": {"Vzz_1e21_V_per_m2": -12.8, "asymmetry": 0.27, "isotope": "155Gd", "quadrupole_coupling_size_MHz": 393, "highest_NQR_line_MHz": 199}, "Gd3": {"Vzz_1e21_V_per_m2": -5.42, "asymmetry": 0.92, "isotope": "155Gd", "quadrupole_coupling_size_MHz": 166, "highest_NQR_line_MHz": 94.1}, "Gd4": {"Vzz_1e21_V_per_m2": 9.87, "asymmetry": 0.2, "isotope": "155Gd", "quadrupole_coupling_size_MHz": 303, "highest_NQR_line_MHz": 153}, "B": {"Vzz_1e21_V_per_m2": -1.26, "asymmetry": 0.48, "isotope": "11B", "quadrupole_coupling_size_MHz": 1.23, "highest_NQR_line_MHz": 0.639}, "C1": {"Vzz_1e21_V_per_m2": 1.11, "asymmetry": 0.81}, "C2": {"Vzz_1e21_V_per_m2": 0.34, "asymmetry": 0.56}, "Br1": {"Vzz_1e21_V_per_m2": -3.17, "asymmetry": 0.42, "Vzz_axis": "along b", "isotope": "79Br", "quadrupole_coupling_size_MHz": 23.6, "highest_NQR_line_MHz": 12.2}, "Br2": {"Vzz_1e21_V_per_m2": 12.4, "asymmetry": 0.16, "Vzz_axis": "at 39° to its shortest bond (to Gd)", "isotope": "79Br", "quadrupole_coupling_size_MHz": 92.9, "highest_NQR_line_MHz": 46.7}, "Br3": {"Vzz_1e21_V_per_m2": 9.2, "asymmetry": 0.43, "Vzz_axis": "towards a neighbouring Gd", "isotope": "79Br", "quadrupole_coupling_size_MHz": 68.7, "highest_NQR_line_MHz": 35.4}}}, "ground_state": {"method": "r²SCAN", "program": "dft", "energy_above_hull_meV_per_atom": 0, "magnetic_order": "ferromagnetic", "kind_of_order_is_decided_in_this_method": false}, "notes_on_the_results": {"notes": ["By Löwdin's projections, Br1's p orbital along the axis of Vzz holds 1.79 electrons, and the two across it 1.78 each on average; Br2's p orbital along the axis of Vzz holds 1.73 electrons, and the two across it 1.83 each on average; Br3's p orbital along the axis of Vzz holds 1.74 electrons, and the two across it 1.79 each on average. These counts move charge from anions to cations, so they compare only between sites with like neighbours, and to about 0.03 electron. In our tests an imbalance of under 0.2 electron followed the gradient poorly.", "At Gd1, Gd2, Gd3, Gd4, B, C1 and C2, a coarser mesh of k-points may change the gradient by up to a quarter, or by 0.04 × 10²¹ V/m² where it is small.", "Where the asymmetry is near 1, Vzz's sign and axis say little.", "The remaining notes are on the crystal's structure and ground state.", "The magnetic order is undecided, since the lowest states are too close to rank with confidence."]}, "run_times": {"this_property": ["r²SCAN single point with electric field gradients, 2 runs (20 atoms, spin-polarised): 2.8 min (200 k-points) and 6.1 min (432 k-points) on 16 vCPUs (AMD EPYC).", "r²SCAN single point (20 atoms, 216 k-points, spin-polarised): 2.9 min on 16 vCPUs (AMD EPYC).", "Together these used 3.1 vCPU-hours."]}}